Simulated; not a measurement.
{"formula": "AgInO2", "space_group": "R-3m", "property": "surface energy and band edges", "of": {"face": "(0 1 -1 2)", "termination": "O, with AgIn at 0.60 Å beneath it as cut"}, "method": {"name": "r²SCAN on a slab, with HSE06 for the band edges that are marked so", "program": "dft", "known_error": "In our tests on ten faces, ionisation energies were on average 0.4 eV off in HSE06 and 0.8 in r²SCAN, and up to 1.1 and 1.7 too low (MgO), and seven faces' affinities 0.3 and 0.4 eV off on average, and up to 0.9 and 1.2; the surface energy is untested."}, "notes": ["The band edges are the crystal's own, and leave out the face's states in the gap.", "The cut breaks 9.2 In–O (2.18 Å) bonds per nm², for the two new faces together.", "The slab is bare and stoichiometric. A learned potential (PET-OMat) chose its cut and starting positions, from which r²SCAN relaxed it, with its middle held. A reconstruction may have been missed.", "The remaining notes are on the crystal's structure and ground state.", "r²SCAN puts Cu's and Ag's filled d levels too high, so such a compound's gap is typically 0.8 to 1.5 eV too narrow, and can close."], "structure": {"cell": {"a": 3.284, "c": 18.951}, "sites": [["Ag", "3a", 0, 0, 0], ["In", "3b", 0, 0, 0.5], ["O", "6c", 0, 0, 0.11]], "relaxed_in": "r²SCAN", "starting_structure": "a measured one from the Crystallography Open Database", "slab": {"atoms": 32, "thickness_A": 21.8, "surface_cell": {"a": 3.28, "b": 6.6, "gamma": 90.0}}}, "values": {"surface_energy_J_per_m2": 0.78, "ionisation_energy_eV": 5.63, "electron_affinity_eV": 4.91, "ionisation_energy_hse06_eV": 6.24, "electron_affinity_hse06_eV": 4.62, "gap_at_face_eV": 0.59, "filled_surface_states_above_valence_top_eV": 0.14, "tensile_surface_stress_averaged_over_directions_N_per_m": 0.9, "outer_atoms_move_out_from_slab_middle_A": {"O": -0.04}}, "ground_state": {"method": "r²SCAN", "program": "dft", "energy_above_hull_meV_per_atom": 0, "magnetic_order": "none"}, "run_times": {"this_property": ["The learned potential PET-OMat, screening and relaxations of candidate slabs, 3 runs (at most 128 atoms): from 43 s (1 face) to 4.1 min (12 faces) on 16 vCPUs (AMD EPYC), summing to 5.8 min.", "r²SCAN relaxation in a fixed cell, 6 runs (cell with vacuum): from 24 s (24 atoms, 28 k-points, 4 steps) to 3.5 min (80 atoms, 12 k-points, 3 steps) on 16 vCPUs, summing to 9.5 min.", "r²SCAN single point, 7 runs (cell with vacuum): from 11 s (24 atoms, 45 k-points) to 3.2 min (80 atoms, 20 k-points) on 16 vCPUs, summing to 5.8 min.", "r²SCAN single point, 5 runs: from 11 s (4 atoms, 525 k-points) to 39 s (28 atoms, 9 k-points, cell with vacuum) on 4 vCPUs, summing to 2.0 min.", "r²SCAN single point with band energies, 3 runs (cell with vacuum): from 23 s (32 atoms, 45 k-points, bands at 28 k-points) to 3.5 min (80 atoms, 20 k-points, bands at 20 k-points) on 16 vCPUs (AMD EPYC), summing to 4.8 min.", "r²SCAN single point with band energies, 2 runs (4 atoms, bands at 1 k-point): 3 s (256 k-points) and 4 s (432 k-points) on 4 vCPUs (Intel Xeon).", "HSE06 single point with band energies (4 atoms, 256 k-points, bands at 3 k-points): 38 s on 16 vCPUs (AMD EPYC).", "HSE06 single point, 3 runs (cell with vacuum): from 4.5 min (24 atoms, 15 k-points) to 72 min (56 atoms, 6 k-points) on 16 vCPUs, summing to 83 min.", "Together these used 29 vCPU-hours.", "These runs were for 3 cuts of its faces together."]}}